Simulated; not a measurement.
{"formula": "WNiRhIr", "space_group": "I-4m2", "property": "electric field gradients and quadrupole couplings", "method": {"name": "r²SCAN", "program": "our DFT code", "known_error": "These runs use's own PAW data, which differ from the ground state's."}, "notes": ["The gradients are for atoms at rest. Vzz is the tensor's principal value of largest size. A coupling is the size of eQVzz/h, for the isotope's tabulated quadrupole moment Q (Stone, IAEA, INDC(NDS)-0833, 2021).", "Spin–orbit coupling is left out, which can move the gradients at and beside W and Ir. In our tests it moved some heavy elements' by next to nothing, and Bi's in Bi₂Se₃ by over half.", "We haven't compared a gradient at W with measurement, so the known error doesn't cover it."], "caution": "Some of these results are doubtful; see the notes after them.", "values": {"sites": {"W": {"Vzz_1e21_V_per_m2": -6.42, "asymmetry": 0.0}, "Ni": {"Vzz_1e21_V_per_m2": -1.9, "asymmetry": 0.0, "isotope": "61Ni", "quadrupole_coupling_size_MHz": 7.46, "highest_NQR_line_MHz": 3.73}, "Rh": {"Vzz_1e21_V_per_m2": 2.05, "asymmetry": 0.0}, "Ir": {"Vzz_1e21_V_per_m2": 1.6, "asymmetry": 0.0, "Vzz_axis": "along c", "isotope": "191Ir", "quadrupole_coupling_size_MHz": 31.6, "highest_NQR_line_MHz": 15.8}}}, "structure": {"cell": {"a": 3.84, "c": 7.348}, "sites": [["W", "2a", 0, 0, 0], ["Ni", "2b", 0, 0, 0.5], ["Rh", "2c", 0, 0.5, 0.25], ["Ir", "2d", 0, 0.5, 0.75]], "relaxed_in": "r²SCAN", "starting_structure": "a calculated one from the Alexandria database"}, "ground_state": {"method": "r²SCAN", "program": "our DFT code", "energy_above_hull_meV_per_atom": 41, "magnetic_order": "none"}, "notes_on_the_results": {"notes": ["By Löwdin's projections in our DFT code, Ir's d orbitals hold 7.91 electrons, and dxy + dx²−y² − (dxz + dyz)/2 − dz² is −0.01, with z along the axis of Vzz. These counts move charge from anions to cations, so they compare only between sites with like neighbours, and to about 0.03 electron. A positive imbalance makes Vzz more positive, but uneven p orbitals, which aren't counted, often outweigh it.", "The gradient at Ir is less sure than the known error says.", "The gradient at Ni is less sure than the known error says. In our repeats of gradients over 0.3 × 10²¹ V/m² that passed our other checks, our DFT code's and VASP's sizes differed by over a quarter at 17 of 48 sites of Ni, against 4% of the sites of most other elements.", "At W, Ni and Rh, a coarser mesh of k-points may change the gradient by up to a quarter, or by 0.04 × 10²¹ V/m² where it is small."]}, "run_times": {"this_property": ["Our DFT code, r²SCAN single point with electric field gradients (4 atoms, 21,296 k-points): 3.5 min on 4 vCPUs (Intel Xeon).", "Our DFT code, r²SCAN single point with electric field gradients on a coarser k-mesh as a check (4 atoms, 7,776 k-points): 38 s on 4 vCPUs (Intel Xeon).", "Our DFT code, r²SCAN single point (4 atoms, 3,888 k-points): 32 s on 4 vCPUs (AMD EPYC).", "Together these used 19 vCPU-minutes."]}}